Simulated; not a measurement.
{"formula": "RbCuZrS3", "space_group": "Cmcm", "property": "relaxed structure and ground state", "method": {"name": "PBE", "program": "dft", "in_general": "The crystal is relaxed with density functional theory in a plane-wave PAW code, using PBE, a GGA functional, with spin. DFT starts from a learned potential's guess (PET-MAD or PET-OMat) where that lies near the starting structure, and from the starting structure too where the guess goes far. A few collinear magnetic orders are tried wherever a moment survives, and the relaxation keeps the starting symmetry unless such an order lowers it. All this is at 0 K, for perfectly ordered crystals, without zero-point energy, spin–orbit coupling, a Hubbard U or long-range dispersion forces."}, "values": {"volume_Å3_per_atom": 23.19, "density_g_per_cm3": 4.01, "formation_energy_eV_per_atom": -1.291, "band_gap_eV": 0.63, "least_direct_gap_eV": 0.63, "magnetic_order": "none"}, "structure": {"cell": {"a": 3.78, "b": 14.955, "c": 9.845}, "sites": [["Rb", "4c", 0, 0.2562, 0.25], ["Cu", "4c", 0, 0.5326, 0.25], ["Zr", "4a", 0, 0, 0], ["S", "4c", 0, 0.9403, 0.25], ["S", "8f", 0, 0.3855, 0.553]], "relaxed_in": "PBE", "starting_structure": "a calculated one from the Alexandria database", "before_relaxation": {"space_group": "Cmcm", "cell": {"a": 3.785, "b": 14.941, "c": 9.861}, "sites": [["Rb", "4c", 0, 0.2562, 0.25], ["Cu", "4c", 0, 0.5328, 0.25], ["Zr", "4a", 0, 0, 0], ["S", "4c", 0, 0.94, 0.25], ["S", "8f", 0, 0.385, 0.5535]]}}, "notes_on_the_results": {"notes": ["Relaxed RbCuZrS₃: space group Cmcm, 12 atoms in the primitive cell, 23.19 Å³ per atom, 4.01 g/cm³", "Neighbours: Rb has 8 S (2 at 3.34, 4 at 3.44 and 2 at 3.56 Å). Cu has 4 S (2 at 2.29 and 2 at 2.34 Å) and 4 Zr at 3.14 Å [CuS₄ tetrahedron, angles 108 to 115°]. Zr has 6 S (4 at 2.60 and 2 at 2.62 Å) and 4 Cu at 3.14 Å [ZrS₆ octahedron, angles 87 to 93°]. S1 has 2 Cu at 2.34 Å (108° apart), 2 Zr at 2.62 Å and 2 Rb at 3.34 Å. S2 has 1 Cu at 2.29 Å, 2 Zr at 2.60 Å and 3 Rb (2 at 3.44 and 1 at 3.56 Å). The shortest Rb–Rb distance is 3.78 Å, Cu–Cu 3.78 Å, Zr–Zr 3.78 Å and Rb–Cu 3.84 Å.", "Formation energy: −1.291 eV per atom, from bcc Rb (space group Im-3m), fcc Cu (space group Fm-3m), hcp Zr (space group P6_3/mmc) and orthorhombic S₈ (space group Fddd).", "Magnetism: no moments survive from a start with parallel spins.", "Band gap (PBE): 0.63 eV, direct, at Γ."]}, "run_times": {"this_calculation": ["The learned potential PET-MAD, first guess at the structure, which DFT may not use (12 atoms): 14 s on 4 vCPUs (Intel Xeon).", "PBE single point, 3 runs (12 atoms): from 7 s (48 k-points, spin-polarised) to 9 s (192 k-points) on 4 vCPUs (AMD EPYC), summing to 23 s.", "PBE relaxation (12 atoms, 80 k-points, 5 steps): 11 s on 4 vCPUs (AMD EPYC).", "PBE single point with band energies, 2 runs (12 atoms, 96 k-points): 6 s (bands at 4 k-points) and 12 s (bands at 99 k-points) on 4 vCPUs (AMD EPYC).", "Together these used 4.4 vCPU-minutes."]}}